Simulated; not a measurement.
{"formula": "C6H6CuIN2O", "space_group": "P2_1/c", "property": "electric field gradients and quadrupole couplings", "method": {"name": "r²SCAN+rVV10", "program": "dft", "known_error": "In our tests on 74 crystals, 83 quadrupole couplings of various elements lay typically 10% from the measured ones, and within 25% four times in five, though small ones can be far off."}, "notes": ["The gradients are for atoms at rest. Vzz is the tensor's principal value of largest size. A coupling is the size of eQVzz/h, for the isotope's tabulated quadrupole moment Q (Stone, IAEA, INDC(NDS)-0833, 2021). A site's number counts its element's sites in the structure's order.", "Spin–orbit coupling is left out, which can move the gradients at and beside I. In our tests it moved some heavy elements' by next to nothing, and Bi's in Bi₂Se₃ by over half.", "Our tests had no ²H, and no ¹⁴N in a molecule. Where water or a CH₃, NH₃ or NH₄ group turns, a measured coupling is an average, and can be far smaller.", "The remaining notes are on the crystal's structure and ground state.", "Another structure of this formula may hold other molecules, as an isomer does, and then isn't a form of the same compound.", "r²SCAN binds monovalent Cu in halides too weakly against divalent Cu and the metal, by 0.3 to 0.5 eV for each Cu atom in our tests against measurement. So it makes the real CuCl, CuBr and CuI unstable, and halides with less Cu too stable.", "r²SCAN+rVV10 puts Cu's and Ag's filled d levels too high, so such a compound's gap is typically 0.6 to 1.1 eV too narrow, and can close."], "caution": "Some of these results are doubtful; see the notes after them.", "structure": {"cell": {"a": 13.383, "b": 3.98, "c": 16.31, "beta": 108.42}, "sites": [["Cu", "4e", 0.0683, 0.0362, 0.2536], ["C", "4e", 0.1495, 0.214, 0.6203], ["C", "4e", 0.2202, 0.1307, 0.5775], ["C", "4e", 0.2786, 0.0192, 0.2285], ["C", "4e", 0.325, 0.2286, 0.6124], ["C", "4e", 0.3547, 0.097, 0.1904], ["C", "4e", 0.4052, 0.1389, 0.5696], ["O", "4e", 0.4981, 0.0921, 0.6136], ["N", "4e", 0.177, 0.1098, 0.1942], ["N", "4e", 0.3695, 0.1077, 0.4836], ["H", "4e", 0.0676, 0.1384, 0.5952], ["H", "4e", 0.193, -0.0171, 0.5189], ["H", "4e", 0.2987, 0.6228, 0.7883], ["H", "4e", 0.2952, 0.3237, 0.95], ["H", "4e", 0.419, 0.0419, 0.4492], ["H", "4e", 0.4355, 0.0196, 0.2211], ["I", "4e", 0.1146, 0.5507, 0.3658]], "relaxed_in": "r²SCAN+rVV10", "starting_structure": "a measured one from the Crystallography Open Database"}, "values": {"sites": {"Cu": {"Vzz_1e21_V_per_m2": -5.94, "asymmetry": 0.45, "Vzz_axis": "towards a neighbouring N", "isotope": "63Cu", "quadrupole_coupling_size_MHz": 31.6, "highest_NQR_line_MHz": 16.3}, "C1": {"Vzz_1e21_V_per_m2": 2.94, "asymmetry": 0.84}, "C2": {"Vzz_1e21_V_per_m2": 3.07, "asymmetry": 0.07}, "C3": {"Vzz_1e21_V_per_m2": 2.9, "asymmetry": 0.88}, "C4": {"Vzz_1e21_V_per_m2": 3.13, "asymmetry": 0.36}, "C5": {"Vzz_1e21_V_per_m2": 3.35, "asymmetry": 0.12}, "C6": {"Vzz_1e21_V_per_m2": 3.49, "asymmetry": 0.3}, "O": {"Vzz_1e21_V_per_m2": -13.8, "asymmetry": 0.4, "isotope": "17O", "quadrupole_coupling_size_MHz": 8.52, "highest_NQR_line_MHz": 2.48}, "N1": {"Vzz_1e21_V_per_m2": -7.02, "asymmetry": 0.29, "isotope": "14N", "quadrupole_coupling_size_MHz": 3.47, "highest_NQR_line_MHz": 2.85}, "N2": {"Vzz_1e21_V_per_m2": -6.34, "asymmetry": 0.35, "isotope": "14N", "quadrupole_coupling_size_MHz": 3.14, "highest_NQR_line_MHz": 2.63}, "H1": {"Vzz_1e21_V_per_m2": 2.77, "asymmetry": 0.08, "isotope": "2H", "quadrupole_coupling_size_MHz": 0.192, "highest_NQR_line_MHz": 0.148}, "H2": {"Vzz_1e21_V_per_m2": 2.81, "asymmetry": 0.07, "isotope": "2H", "quadrupole_coupling_size_MHz": 0.194, "highest_NQR_line_MHz": 0.149}, "H3": {"Vzz_1e21_V_per_m2": 2.79, "asymmetry": 0.06, "isotope": "2H", "quadrupole_coupling_size_MHz": 0.193, "highest_NQR_line_MHz": 0.148}, "H4": {"Vzz_1e21_V_per_m2": 3.64, "asymmetry": 0.17, "isotope": "2H", "quadrupole_coupling_size_MHz": 0.251, "highest_NQR_line_MHz": 0.199}, "H5": {"Vzz_1e21_V_per_m2": 2.78, "asymmetry": 0.21, "isotope": "2H", "quadrupole_coupling_size_MHz": 0.192, "highest_NQR_line_MHz": 0.154}, "H6": {"Vzz_1e21_V_per_m2": 2.84, "asymmetry": 0.03, "isotope": "2H", "quadrupole_coupling_size_MHz": 0.196, "highest_NQR_line_MHz": 0.149}, "I": {"Vzz_1e21_V_per_m2": 26.4, "asymmetry": 0.96, "isotope": "127I", "quadrupole_coupling_size_MHz": 439, "highest_NQR_line_MHz": 117}}}, "ground_state": {"method": "r²SCAN+rVV10", "program": "dft", "energy_above_hull_meV_per_atom": 186, "magnetic_order": "none"}, "notes_on_the_results": {"notes": ["By Löwdin's projections, Cu's d orbitals hold 9.85 electrons, and dxy + dx²−y² − (dxz + dyz)/2 − dz² is +0.01, with z along the axis of Vzz. These counts move charge from anions to cations, so they compare only between sites with like neighbours, and to about 0.03 electron. A positive imbalance makes Vzz more positive, but uneven p orbitals, which aren't counted, often outweigh it.", "Where the asymmetry is near 1, Vzz's sign and axis say little.", "The remaining notes are on the crystal's structure and ground state.", "Its volume ends 6% smaller than in the measured structure from which it began. The calculation leaves out thermal and zero-point expansion.", "Another structure of this formula, a measured one (COD 7110881) in space group P2_1/c too but with its atoms arranged differently, lies 130 meV per atom above the crystal."]}, "run_times": {"this_property": ["r²SCAN+rVV10 single point with electric field gradients (68 atoms, 56 k-points): 28 s on 16 vCPUs (AMD EPYC).", "r²SCAN+rVV10 single point (68 atoms, 56 k-points): 77 s on 16 vCPUs (Intel Xeon).", "Together these used 28 vCPU-minutes."]}}